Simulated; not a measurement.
{"film": "NiAl", "face": "NiAl(100)", "precursor": "Ni(dmap)2", "co_reactants": ["Al(CH3)3", "H2"], "abbreviations": {"Hdmap": "1-dimethylamino-2-propanol, C5H13NO", "dmap": "1-dimethylamino-2-propoxide, C5H12NO"}, "about": "A calculated cycle of thermal atomic layer deposition (ALD), in growth on one face of the film itself, so it says nothing of nucleation on another material. Its values are calculated, and use a measurement only where they say so. The precursor and the process may never have been tried, and volatility wasn't calculated. * marks an adsorbed species, (g) a gas and (s) a solid. Formulas show which atoms are joined, and no multiple bonds.", "caveat": "In rev-vdW-DF2's tests of this slab with Cl, CO and an adatom, a finer k-mesh than the energies' moved an energy of adsorption by up to 0.02 eV (1.4%), a wider cell (where the site was the same) by 0.007 eV (0.4%), and more held layers by 0.03 eV (1.9%), where the percentages are of those energies' mean size.", "series": ["Thermal ALD on NiAl(100) with Al(CH3)3 and then H2, in which the metal's precursor changes", "Thermal ALD on NiAl(100) from Ni(dmap)2, in which the co-reactant changes", "Thermal ALD from Ni(dmap)2 and Al(CH3)3 and then H2, in which the film or its face changes"], "conditions": "Ni(dmap)2 at 10 Pa for 2 s, then Al(CH3)3 at 100 Pa for 10 s, then H2 at 100 Pa for 10 s, each followed by 5 s in vacuum. Single Al(CH3)3 units are in equilibrium with larger molecules, which are taken to land as such units with no barrier.", "method": {"slab": "The slab was cut from the crystal at rev-vdW-DF2's lattice (a = 2.881 Å), and is 8.6 Å thick, with its lowest 57% of atoms held and Al outermost. In rev-vdW-DF2 its surface energy is 26% above that of the lowest face that was tried, (110), at chemical potentials midway between those of the film's equilibria with its two neighbouring solids.", "dft": "Plane-wave PAW DFT in our DFT code. Each adsorbed fragment and each step was calculated alone on a slab about 11 to 14 Å wide. Learned potentials proposed poses and paths, and rev-vdW-DF2 gave the structures and the adsorbates' harmonic vibrations. r²SCAN+rVV10, optB88-vdW and RPBE are single points on those. optB88-vdW is close kin to rev-vdW-DF2, so their agreement shows little. RPBE has no dispersion, and can leave a molecule unbound on those structures, which acts as a false barrier to its landing, so its kinetics means little for bulky precursors.", "network": "The steps were listed by rule: the loss of each ligand, the scissions of small fragments, chosen transfers of H and of ligands, and the ways to volatile products. A step outside that list may be faster. A metal complex or silane that any of our cycles doses is taken only in the pose in which it lands, even where a step makes it on the face. Some have a form that is lower by 0.2 to about 2 eV, so such a step can be far too slow. A larger ligand breaks down only by the one or two routes that a rough search with the learned potential PET-MAD found easiest, and takes H in one order. That choice matters: for one Ru precursor, adding other cycles' carbon fragments cut the growth 7 to 600 times, and the precursor's own deposition thousands of times. The co-reactant by itself runs on all this cycle's steps, which depend on the precursor's ligands, so its own deposit, and whether growth counts as self-limited, can differ greatly between cycles on one face.", "rates": "Harmonic transition-state theory, on the adsorbates' own modes less a saddle's lowest, with those under 50 cm⁻¹ raised to that, and ideal gases with their full entropy. There's no tunnelling, and equivalent paths count once. Diffusion and a molecule's landing in its adsorbed state are assumed to have no barrier. An atom joins or leaves a solid, with no barrier, as a bare adatom. On a flat face a lone one usually lies well above the solid, so the last ligand may leave more easily at a real step or island. A metal atom can also do so with one of the face's O, as at a kink, and in a further run with one halogen. Either can give etching, which may or may not be real. Where DFT's layers of a compound film's own elements, or of Al or Zn, gather into islands, atoms also pass straight between those and the solids, which can speed etching as well as growth, though a step's values are a lone adatom's. Other atoms first have to leave theirs.", "simulation": "Our own mean-field rate equations, with 15 sites a nm² and nothing fitted to measurements, ran from the clean face for up to 100 cycles. Residues can go on building up for thousands, so even a growth that isn't marked as still changing may later fall, or stop. By-products never return, one with a metal, Si or B but no C or H leaves no faster than its vapour pressure in that functional allows (where it isn't also a reactant, and the calculated solids and 100 Pa of O2 can make it up; RPBE's is often many powers of ten above the others', and can give false etching), and the face keeps its structure. In a cycle, residues stay on top and block the face, and a solid that their chemical potentials favour is only noted. The precursor was also run by itself, on the steps that all its cycles on this face share, and once more with its metal's carbides, nitrides, oxides and phosphides free to grow and one atomic layer of the film within reach. Any carbon of its own can also become graphite, with no barrier, in a third such run, and in no other. In those three its own O, and its N except on a nitride, are crowded as its other fragments are. No other solid has a surface of its own, so the model can miss the growth of an oxide that ends a real window. The cycles ended sooner only where they repeated exactly, or were very slow to integrate. Any others are marked as still changing if their deposit varied by over 5% plus 0.005 atoms a nm² in the last 30, unless they swing. A swing's mean can depend on the time steps. The metal and each calculated compound of the film's two elements can grow, with no barrier to nucleation or to mixing, though a bare metal atom reaches a compound only through its pure solid, and one atomic layer of the earlier film can react in each cycle, or in the whole of a reactant's run by itself. Many windows rest on that depth. Bare foreign adatoms that are under 1e-20 a site name no solid, unless the face also holds islands of them, or bare carbon chains.", "crowding": "A fragment's binding weakens as in DFT's layers of it, or of one with the same two or more atoms other than H, and steeply beyond the densest, which a small cell can make too sharp for a large ligand. Any other, and NH3, is raised by the layer's spreading pressure times its van der Waals footprint, and if it's volatile by at most its binding. Any attraction in DFT's layers is left out, unless single atoms gather into islands. A gas with a calculated vapour pressure counts as volatile above 1e-4 Pa, a sharp switch that can itself start or stop the growth. Only this cycle's own layers lend their curves, so another cycle on this face may crowd the same fragment differently. A molecule that may lie on top of the layer takes almost no room, so one that evaporates slowly can pile up past a layer. A metal complex's saddle is raised as its reactants are, and any other by the mean of its two sides. There are no hydrogen bonds between unlike species, so NH3 and H2O are hindered too much. In 5678 of our rev-vdW-DF2 calculations of a fragment or a saddle in a layer of another, made after this rule was chosen, the mean rise was 0.52 eV, and 0.80 eV by this rule, whose mean error was 0.50 eV (77% of the rises' mean size). 40% of those layers were of O, CO, Cl or F, and 75% on pure metals. A full layer can jam, since a step's products need their whole size in it, which can give a false lack of growth. Growth can be very sensitive to those sizes: making one residue 7% smaller cut one cycle's a hundredfold, and giving fragments that differ only in H their own sizes, in place of one, moved some onsets by over 200 K, in several functionals alike. The model also assumes that H crowds only H, that bare metal atoms crowd only each other, that a co-reactant's own O, N, halogen, Si, B, Al or Zn species crowd only each other (but for O beside a halide or oxide precursor), and that all the rest crowd each other. In DFT's layers those groups do crowd each other. The assumption stands in for a real layer's defects and for reactions on top of it, so the groups' amounts can add up to more than a real face holds. One further run has a single group. Where a layer was calculated in two cells, and its lone fragment binds more strongly in the wider one than in the narrower, that gain is left out, as is any smaller repulsion."}, "checks_against_measurements": ["This model missed our pass mark against published processes (70% of each outcome right, and temperatures within 50 K, better than guessing their median and 75% in order). So did an earlier version, whose cases guided its changes. It ran at its own doses, on flat faces, and is fitted to no case, but wasn't built blind to any. Growth counted, self-limited or not, at any temperature that the paper tried, unless one foreign solid stayed favoured. The figures are rev-vdW-DF2's. Its new cases are too few for a pass. Of 6 processes that grew the metal, it grew it in 3, but all of those are just old cases with one more dose. In 6 that grew an oxide or a nitride, it grew no metal, but nothing else either. For 7 precursors, its temperatures of decomposition were a mean 219 K from the published ones (42% of the absolute temperature; +162 K with its sign), or 120 K (23%; +40 K) if their carbon can become graphite, against 85 K for guessing their median. Many of the published ones are only upper bounds, and one is disputed. On the old cases, which are no test of the changes, it grew the metal in 19 of the 24 that did (RPBE in 4, and rev-vdW-DF2 in 2 if every adsorbate crowds every other), and wrongly in 3 of the 11 that didn't. It was off by 78 K (16%; +58 K) in 18 lowest reported temperatures of growth, against 47 K for guessing, and by 267 K (50%; +255 K) in 8 of decomposition, or 126 K (24%; +37 K) with graphite, against 86 K. Temperatures outside 50 to 650 °C count as those ends, and without graphite 9 of the 15 precursors didn't decompose below 650 °C. Most of the processes that grew the metal burn the ligands of Ru, Rh or Ir, and none confirms the model's growth from a chloride, or of a silicide or an aluminide.", "The model also missed our pass mark on published processes for Co, Cu, Ni, Pt, W and four nitrides, with no silicide or aluminide among them. They were listed beforehand, but the model was then changed after runs on closely related cycles, and a few weren't calculated. In rev-vdW-DF2 it grew the metal in 13 of 15 that did (7 if every adsorbate crowds every other, and 4 in RPBE), though two of those were only a Cu precursor's own decomposition. The count stayed at 13 until more of nitrogen's steps were added, which made it 14, but that came after these results had been seen, so the gain is no test. It grew the metal in just 2 of 12 more that had been set aside as poorer tests. It grew a conducting nitride in 2 of 10 that did, and only from 450 °C. Of 28 that gave an oxide, another nitride or nothing, it wrongly grew the conductor in 11 (4 with that crowding), and nothing in 14. With O₂ or O₃ as the only co-reactant, all 12 processes of Co, Cu, Ni and W really gave oxides, but it gave the metal in 7. It was off by a mean 122 K (23% of the absolute temperature; +89 K with its sign) in 11 lowest reported temperatures of growth, most of all on the nitrides, against 79 K for guessing their median. In 11 temperatures of decomposition, many only bounds and none on Cu or Ni, it was off by 264 K (51%; +264 K), or 135 K (26%; +84 K) with graphite, against 66 K. Those figures count as 650 °C the 2 that didn't grow below that, and the 7 that didn't decompose (1 with graphite).", "Against the tabulated enthalpies of 26 whole reactions of 12 precursors (halides, carbonyls and RuO₄), for each molecule of precursor, the mean absolute error was 1.57 eV (47% of the mean size) in rev-vdW-DF2, 1.59 (47%) in r²SCAN+rVV10, 1.94 (57%) in optB88-vdW and 1.76 (52%) in RPBE. Every one was too far uphill in every method, so the methods' spread doesn't show this error. VASP repeated three of them in all but RPBE, and was a further 0.05 to 0.36 eV uphill (2% to 13% of the error). In rev-vdW-DF2, 93 differences between them of over 0.3 eV (5.1 on average) were 15% off, and 95% had the right sign. So rev-vdW-DF2 missed our pass mark (0.5 eV and 15%). For 3 that burn two precursors' ligands, the mean absolute error was 5.53 eV (8.9% of the mean size) in rev-vdW-DF2, 4.46 (7.1%) in r²SCAN+rVV10, 5.67 (9.1%) in optB88-vdW and 4.88 (7.8%) in RPBE. So rev-vdW-DF2 missed our pass mark (the same).", "Against 15 barriers of small molecules on Ru, Rh, Ir and NiAl, derived from measurements (three are those of functionals that match molecular beams, one of them RPBE), the mean absolute error was 0.41 eV (46% of the mean size) in rev-vdW-DF2, 0.50 (55%) in r²SCAN+rVV10, 0.35 (39%) in optB88-vdW and 0.16 (18%) in RPBE. On average rev-vdW-DF2 put the 7 from the gas 0.56 eV (77%) too low, the 5 splittings on the surface 0.29 eV (31%) too low and the 3 recombinations 0.28 eV (22%) too high. In rev-vdW-DF2, 29 differences between them of over 0.2 eV (0.87 on average) were 58% off, and 86% had the right sign. So rev-vdW-DF2 missed our pass mark (0.2 eV and 25%, with differences under 50% off and 85% right in sign). RPBE met it. Trends between faces are barely tested. No measured case had a halogen, a precursor or a large ligand, or was on Mo or a silicide.", "Against 9 binding energies of H, O and small molecules on Ru, Rh and Ir, derived from measurements, the mean absolute error was 0.33 eV (29% of the mean size) in rev-vdW-DF2, 0.49 (43%) in r²SCAN+rVV10, 0.33 (29%) in optB88-vdW and 0.29 (25%) in RPBE. In rev-vdW-DF2, all of them were too strong. RPBE's error is mostly that of NH₃ and two alkanes, which it binds too weakly or not at all. In rev-vdW-DF2, 7 differences between them of over 0.2 eV (0.61 on average) were 25% off, and 100% had the right sign. So rev-vdW-DF2 missed our pass mark (0.2 eV and 25%, with differences under 50% off and 85% right in sign). Trends between faces are barely tested. No measured case had a halogen, a precursor or a large ligand, or was on Mo or a compound."], "this_network": {"fragments": 83, "steps": {"with a saddle": 122, "with no saddle on their lowest proposed path": 4, "with an estimated top": 5, "left out for want of a value": 2}, "layers": 20, "left_out": ["Ni(dmap)* + H* → Ni* + Hdmap*", "Ni(dmap)2* + H* → Ni(dmap)* + Hdmap*"]}, "how_steps_are_given": "Each functional's list is the reaction energy and the barrier (electronic, in eV), and log10 of the rate constant per second at 200, 300 and 400 °C. All are for the bare face, and count from reactants that lie apart, so crowding changes them. A rate is the constant times each reactant's coverage, and a landing's is for one site at its dose's pressure. The bonds and the prefactor are rev-vdW-DF2's, and the prefactor goes with the electronic barrier at 300 °C. The lists of fastest steps rank only scissions, chosen transfers and desorption, and not additions or most other reverse steps, which may be faster.", "cycle": {"simulation": "rev-vdW-DF2's at 50 °C", "outcome": "unlimited growth, off the film's composition", "its last cycle's balance for each Ni atom, to two figures, without traces but with side reactions, which an endless supply of gas can make huge": "0.024 NiAl(s) + Ni(dmap)2(g) + 0.66 [Al(CH3)3]2(g) + 0.67 Al(CH3)3(g) + 0.99 H2(g) → 0.0069 Ni5Al3(s) + 0.98 Ni(s) + 2 Al(dmap)(CH3)2(g) + 2 CH4(g)", "route": "One closed route along that cycle's net flows, for one unit of Ni. Others run beside it, so its net reaction needn't be the balance.", "net": {"reaction": "Ni(dmap)2(g) + 2 Al(CH3)3(g) + H2(g) → Ni(s) + 2 Al(dmap)(CH3)2(g) + 2 CH4(g)", "electronic energy, and free energy at 200, 300 and 400 °C with each gas at 1 bar, in eV": {"rev-vdW-DF2": [-5.41, -4.93, -4.87, -4.81], "r²SCAN+rVV10": [-5.61, -5.14, -5.08, -5.02], "optB88-vdW": [-5.39, -4.91, -4.86, -4.79], "RPBE": [-5.18, -4.7, -4.65, -4.59]}, "agreement": "The functionals agree on the sign at 300 °C, where they differ by up to 0.43 eV, or 9% of its mean size.", "by_other_methods": {"about": "Enthalpy at 298 K, partly from measurement. The gases and the solid's free atoms are in each method, in Gaussians, with rev-vdW-DF2's vibrations. The atoms condense by their elements' measured enthalpies of sublimation (CRC Handbook, 2000), and a compound forms from its elements in rev-vdW-DF2. It has no spin–orbit coupling, whose lowering of a heavy atom would put deposition further downhill. No rate or simulation uses it. Against the tabulated enthalpies of 12 reductions of gaseous halides and oxides by H₂, the mean absolute error was 0.46 eV (20% of the mean size) in ωB97M-V, 0.55 (23%) in ωB97M(2) and 0.35 (15%) in CCSD(T). So ωB97M-V missed our pass mark (0.5 eV and 15%). On the 26 reactions by which the slabs' methods were checked, the mean absolute error was 0.72 eV (21% of the mean size) in ωB97M-V, 0.85 (25%) in ωB97M(2) and 0.32 (9.4%) in CCSD(T). On the 3 that burn ligands, the mean absolute error was 1.68 eV (2.7% of the mean size) in ωB97M-V, 1.68 (2.7%) in ωB97M(2) and 0.32 (2.1%) in CCSD(T) (on the 1 that gave a value). No scored case had Rh or Ir. The double hybrid ωB97M(2) can break down on Ni and Co complexes: it gives 4.0 eV for Ni(CO)4 → Ni + 4 CO, over twice CCSD(T)'s 1.9. No scored case had Co.", "enthalpy_at_25_°C_eV": {"CCSD(T)": -4.98, "ωB97M-V": -5.62, "ωB97M(2)": -4.68}}}, "doses": [{"dose": "Ni(dmap)2", "sum": "Ni(dmap)2(g) + 2 Al(CH3)3* + 2 H* → Ni(s) + 2 Al(dmap)(CH3)2* + 2 CH4(g)", "steps": [{"step": "Ni(dmap)2(g) → Ni(dmap)2*", "rev-vdW-DF2": [-5.77, 0.0, 3.7, 3.7, 3.6], "r²SCAN+rVV10": [-5.92, 0.0, 3.7, 3.7, 3.6], "optB88-vdW": [-5.98, 0.0, 3.7, 3.7, 3.6], "RPBE": [-3.58, 0.0, 3.7, 3.7, 3.6]}, {"step": "Ni(dmap)2* → Ni(dmap)* + dmap*", "rev-vdW-DF2": [-0.78, 0.18, 11.1, 11.4, 11.6], "r²SCAN+rVV10": [-0.75, 0.26, 10.2, 10.7, 11.0], "optB88-vdW": [-0.75, 0.17, 11.1, 11.4, 11.6], "RPBE": [-0.98, 0.11, 11.8, 12.0, 12.1], "bonds_at_the_saddle": "Ni–O 3.02 Å", "log10_prefactor": 12.9}, {"step": "Ni(dmap)* → Ni* + dmap*", "rev-vdW-DF2": [0.17, 0.67, 6.5, 7.6, 8.5], "r²SCAN+rVV10": [0.3, 0.75, 5.6, 7.0, 7.9], "optB88-vdW": [0.14, 0.62, 6.9, 8.1, 8.8], "RPBE": [0.19, 0.61, 7.0, 8.1, 8.9], "bonds_at_the_saddle": "Ni–N 2.76 Å", "log10_prefactor": 13.5}, {"step": "Al(CH3)3* → Al(CH3)2* + CH3*, with no saddle by assumption", "times": "2", "note": "Many starts of Al(CH3)3* fell apart as they relaxed on the learned potential PET-MAD, so the simulation lets it split and rejoin with no saddle, beside any path that has one. DFT didn't test that.", "reaction_energy_eV": {"rev-vdW-DF2": -0.74, "r²SCAN+rVV10": -0.69, "optB88-vdW": -0.77, "RPBE": -0.96}}, {"step": "Al(CH3)2* + dmap* → Al(dmap)(CH3)2*", "times": "2", "rev-vdW-DF2": [0.13, 0.54, 6.3, 7.3, 8.0], "r²SCAN+rVV10": [0.1, 0.59, 5.8, 6.9, 7.7], "optB88-vdW": [0.07, 0.48, 6.9, 7.8, 8.5], "RPBE": [0.37, 0.68, 4.8, 6.1, 7.0], "bonds_at_the_saddle": "Al–O 2.79 Å", "log10_prefactor": 12.1}, {"step": "CH3* + H* → CH4*", "times": "2", "rev-vdW-DF2": [0.66, 1.57, -4.2, -1.4, 0.6], "r²SCAN+rVV10": [0.74, 1.69, -5.4, -2.4, -0.2], "optB88-vdW": [0.73, 1.69, -5.5, -2.4, -0.2], "RPBE": [0.4, 1.58, -4.4, -1.5, 0.6], "bonds_at_the_saddle": "C–H 1.44 Å", "log10_prefactor": 12.4}, {"step": "CH4* → CH4(g)", "times": "2", "rev-vdW-DF2": [0.1, 0.1, 11.6, 11.6, 11.5], "r²SCAN+rVV10": [0.11, 0.11, 11.5, 11.5, 11.5], "optB88-vdW": [0.13, 0.13, 11.2, 11.3, 11.3], "RPBE": [-0.04, 0.0, 13.0, 12.8, 12.6], "log10_prefactor": 12.5}, {"step": "Ni* → Ni(s)", "reaction_energy_eV": {"rev-vdW-DF2": 0.21, "r²SCAN+rVV10": -0.05, "optB88-vdW": 0.28, "RPBE": 0.38}}]}, {"dose": "Al(CH3)3", "sum": "2 Al(dmap)(CH3)2* + 2 Al(CH3)3(g) → 2 Al(dmap)(CH3)2(g) + 2 Al(CH3)3*", "steps": [{"step": "Al(dmap)(CH3)2* → Al(dmap)(CH3)2(g)", "times": "2", "rev-vdW-DF2": [2.24, 2.24, -3.7, 0.3, 3.1], "r²SCAN+rVV10": [2.45, 2.45, -6.0, -1.6, 1.5], "optB88-vdW": [2.32, 2.32, -4.6, -0.4, 2.5], "RPBE": [0.56, 0.56, 13.0, 13.1, 13.1], "log10_prefactor": 20.0}, {"step": "Al(CH3)3(g) → Al(CH3)3*", "times": "2", "rev-vdW-DF2": [-1.49, 0.0, 5.0, 4.9, 4.9], "r²SCAN+rVV10": [-1.74, 0.0, 5.0, 4.9, 4.9], "optB88-vdW": [-1.47, 0.0, 5.0, 4.9, 4.9], "RPBE": [-0.5, 0.0, 3.9, 3.2, 2.8]}]}, {"dose": "H2", "sum": "H2(g) → 2 H*", "steps": [{"step": "H2(g) → H2*", "rev-vdW-DF2": [-0.04, 0.0, 5.8, 5.7, 5.7], "r²SCAN+rVV10": [-0.03, 0.0, 5.8, 5.7, 5.7], "optB88-vdW": [-0.05, 0.0, 5.8, 5.7, 5.7], "RPBE": [0.0, 0.0, 5.8, 5.7, 5.7]}, {"step": "H2* → 2 H*", "rev-vdW-DF2": [-1.0, 0.2, 8.2, 8.5, 8.6], "r²SCAN+rVV10": [-1.13, 0.22, 7.9, 8.3, 8.5], "optB88-vdW": [-1.07, 0.22, 8.0, 8.3, 8.5], "RPBE": [-0.84, 0.32, 6.9, 7.4, 7.7], "bonds_at_the_saddle": "H–H 0.83 Å", "log10_prefactor": 10.2}]}]}, "competing_reactions": {"fastest_steps_of_each_reactant_and_ligand": {"Ni(dmap)2*": [{"step": "Ni(dmap)2* → Ni(dmap)* + dmap*", "values": "as above"}, {"step": "Ni(dmap)2* → Ni(CH3N(CH3)CH2C(CH3)O)(dmap)* + H*", "rev-vdW-DF2": [0.04, 1.18, 2.6, 4.5, 5.8], "r²SCAN+rVV10": [0.02, 0.89, 5.7, 7.0, 8.0], "optB88-vdW": [-0.01, 1.17, 2.7, 4.6, 5.9], "RPBE": [0.24, 1.29, 1.5, 3.5, 5.0], "bonds_at_the_saddle": "C–H 1.96 Å", "log10_prefactor": 14.9}, {"step": "Ni(dmap)2* → Ni(dmap)2(g)", "rev-vdW-DF2": [5.77, 5.77, -42.0, -31.5, -24.1], "r²SCAN+rVV10": [5.92, 5.92, -43.6, -32.8, -25.2], "optB88-vdW": [5.98, 5.98, -44.3, -33.4, -25.7], "RPBE": [3.58, 3.58, -18.7, -12.2, -7.6], "log10_prefactor": 19.3}], "Al(CH3)3*": [{"step": "Al(CH3)3* → Al(CH3)2* + CH3*", "rev-vdW-DF2": [-0.74, 0.01, 12.4, 12.4, 12.4], "r²SCAN+rVV10": [-0.69, 0.13, 11.2, 11.4, 11.6], "optB88-vdW": [-0.77, 0.0, 12.7, 12.6, 12.6], "RPBE": [-0.96, 0.0, 13.0, 12.9, 12.9], "bonds_at_the_saddle": "Al–C 3.02 Å", "log10_prefactor": 12.5}, {"step": "Al(CH3)3* → Al(CH3)3(g)", "rev-vdW-DF2": [1.49, 1.49, 3.5, 6.1, 7.9], "r²SCAN+rVV10": [1.74, 1.74, 0.9, 3.9, 6.0], "optB88-vdW": [1.47, 1.47, 3.7, 6.2, 8.0], "RPBE": [0.5, 0.5, 13.0, 13.1, 13.1], "log10_prefactor": 19.2}], "H2*": [{"step": "H2* → H2(g)", "rev-vdW-DF2": [0.04, 0.04, 11.3, 11.2, 11.1], "r²SCAN+rVV10": [0.03, 0.03, 11.4, 11.3, 11.2], "optB88-vdW": [0.05, 0.05, 11.2, 11.1, 11.0], "RPBE": [0.0, 0.0, 11.7, 11.5, 11.4], "log10_prefactor": 11.5}, {"step": "H2* → 2 H*", "values": "as above"}], "dmap*": [{"step": "dmap* → CH3N(CH3)CH2C(CH3)O* + H*", "rev-vdW-DF2": [-0.3, 0.93, 5.2, 6.6, 7.6], "r²SCAN+rVV10": [-0.31, 1.0, 4.4, 6.0, 7.1], "optB88-vdW": [-0.35, 0.93, 5.1, 6.5, 7.5], "RPBE": [-0.16, 0.95, 5.0, 6.4, 7.4], "bonds_at_the_saddle": "C–H 2.03 Å", "log10_prefactor": 14.7}], "CH3*": [{"step": "CH3* → CH2* + H*", "rev-vdW-DF2": [-0.2, 1.3, -0.3, 1.8, 3.4], "r²SCAN+rVV10": [-0.18, 1.35, -0.9, 1.4, 2.9], "optB88-vdW": [-0.26, 1.34, -0.7, 1.5, 3.0], "RPBE": [-0.08, 1.41, -1.5, 0.8, 2.5], "bonds_at_the_saddle": "C–H 1.59 Å", "log10_prefactor": 13.2}, {"step": "CH3* → CH3(g)", "rev-vdW-DF2": [2.71, 2.71, -12.1, -7.3, -4.0], "r²SCAN+rVV10": [2.61, 2.61, -11.1, -6.5, -3.3], "optB88-vdW": [2.72, 2.72, -12.2, -7.4, -4.1], "RPBE": [2.31, 2.31, -7.9, -3.9, -1.0], "log10_prefactor": 16.5}]}, "the_precursor_alone": {"about": "One dose and purge of the precursor on the clean face at 400 °C, in rev-vdW-DF2's simulation.", "gases_given_off_less_taken_up_per_nm2": {"CH3N(CH3)CH2C(CH3)O(g)": 250000, "H2(g)": 120000, "Ni(dmap)2(g)": -120000, "CH3CCH(g)": 11, "CH3NCH2(g)": 10, "HCN(g)": 0.85, "Hdmap(g)": 0.76}, "left_on_each_nm2": {"Ni*": 12, "O*": 11, "Al(dmap)*": 1.2, "C*": 0.2}, "one_of_its_routes": "Ni(dmap)2(g) → Ni(s) + 2 CH3N(CH3)CH2C(CH3)O(g) + H2(g)", "steps": [{"step": "Ni(dmap)2(g) → Ni(dmap)2*", "values": "as above"}, {"step": "Ni(dmap)2* → Ni(dmap)* + dmap*", "values": "as above"}, {"step": "Ni(dmap)* → Ni* + dmap*", "values": "as above"}, {"step": "dmap* → CH3N(CH3)CH2C(CH3)O* + H*", "times": "2", "values": "as above"}, {"step": "CH3N(CH3)CH2C(CH3)O* → CH3N(CH3)CH2C(CH3)O(g)", "times": "2", "rev-vdW-DF2": [3.38, 3.38, -14.8, -8.6, -4.4], "r²SCAN+rVV10": [3.63, 3.63, -17.5, -10.9, -6.3], "optB88-vdW": [3.51, 3.51, -16.2, -9.8, -5.4], "RPBE": [1.82, 1.82, 1.8, 5.0, 7.3], "log10_prefactor": 21.1}, {"step": "2 H* → H2*", "rev-vdW-DF2": [1.0, 1.2, 0.7, 2.9, 4.5], "r²SCAN+rVV10": [1.13, 1.35, -0.9, 1.6, 3.4], "optB88-vdW": [1.07, 1.28, -0.2, 2.2, 3.9], "RPBE": [0.84, 1.16, 1.1, 3.3, 4.8], "bonds_at_the_saddle": "H–H 0.83 Å", "log10_prefactor": 13.5}, {"step": "H2* → H2(g)", "values": "as above"}, {"step": "Ni* → Ni(s)", "values": "as above"}]}, "by_thermodynamics": {"about": "Each reactant's most favourable overall reaction by itself or with the film, whatever its rate, among the calculated solids and this network's gases, by rev-vdW-DF2's free energy at 300 °C.", "Ni(dmap)2": {"reaction": "59/6 NiAl(s) + Ni(dmap)2(g) → 13/6 Ni5Al3(s) + 2/3 Al2O3(s) + 2 AlN(s) + 4 C(s) + 6 CH4(g)", "electronic energy, and free energy at 200, 300 and 400 °C with each gas at 1 bar, in eV": {"rev-vdW-DF2": [-13.18, -16.65, -17.25, -17.84], "r²SCAN+rVV10": [-13.57, -17.03, -17.64, -18.23], "optB88-vdW": [-14.14, -17.61, -18.21, -18.8], "RPBE": [-12.12, -15.58, -16.19, -16.78]}, "agreement": "The functionals agree on the sign at 300 °C, where they differ by up to 2.02 eV, or 12% of its mean size."}, "Al(CH3)3": {"reaction": "2 NiAl(s) + Al(CH3)3(g) → Ni2Al3(s) + 3/4 C(s) + 9/4 CH4(g)", "electronic energy, and free energy at 200, 300 and 400 °C with each gas at 1 bar, in eV": {"rev-vdW-DF2": [-1.76, -2.04, -2.1, -2.16], "r²SCAN+rVV10": [-1.78, -2.06, -2.12, -2.18], "optB88-vdW": [-1.71, -1.98, -2.04, -2.1], "RPBE": [-1.58, -1.86, -1.92, -1.98]}, "agreement": "The functionals agree on the sign at 300 °C, where they differ by up to 0.20 eV, or 10% of its mean size."}, "H2": "none"}, "decomposition_in_the_gas": {"method": "Single points in Gaussian bases in our DFT code, on PBE0-D3(BJ) structures, for the single steps that a search with the learned potential OrbMol-v2 found likeliest. Saddles have transition-state theory's rates, and bonds that break without one a ceiling, from rejoining at every collision. The rates are for 10 Pa of the vapour in 100 Pa of N2, and are forward ones alone, so less is lost where the products rejoin. Surfaces, chains and routes of several steps aren't counted, and can be far faster. Against 5 measured rates of silanes' and aluminium alkyls' eliminations at high pressure, the rates were off by a mean factor of 18.1 in ωB97M-V, 19.8 in PBE0-D3(BJ) and 86.0 in r²SCAN-D4. As free-energy barriers, in ωB97M-V, 8 differences between them of over 0.2 eV (0.68 on average) were 29% off, and 100% had the right sign. So ωB97M-V missed our pass mark (tenfold, with differences under 50% off and 85% right in sign). No transition metal's rate was checked, nor the slowing at low pressure. These rates aren't in the simulation.", "Ni(dmap)2": {"fastest_at_400_°C": "Ni(dmap)2 → NiH(dmap) + CH3N(CH3)CH2C(CH3)O", "doubts": ["Some of these results are doubtful; see the notes after them."], "log10 of the calculated channels' forward rate per second at 200, 300 and 400 °C": {"ωB97M-V": [-4.7, -1.4, 0.9], "PBE0-D3(BJ)": [-3.3, -0.3, 1.9], "r²SCAN-D4": [-3.3, 0.2, 2.5], "ωB97M(2)": [-8.7, -3.2, 0.1], "CCSD(T)": [-6.8, -1.6, 0.8]}, "notes_on_the_results": {"doubts": ["The total lacks Ni(dmap)2 → Ni(dmap)(CH3) + CH3N(CH3)CH2CHO, which has no rate but may be faster.", "The fastest channel, Ni(dmap)2 → NiH(dmap) + CH3N(CH3)CH2C(CH3)O, needs a change of spin, so its real rate may be lower by many powers of ten.", "ωB97M-V's energy of Ni(dmap)2 → NiH(dmap) + CH3N(CH3)CH2C(CH3)O is 44 kJ/mol below CCSD(T)'s 293 (both electronic), so the main value is unsure.", "The energy of Ni(dmap)2 → NiH(dmap) + CH3N(CH3)CH2C(CH3)O by ωB97M(2) lies 49 kJ/mol outside the other functionals' 243 to 262 (all electronic). Either side may be wrong."]}}, "Al(CH3)3": {"fastest_at_400_°C": "Al(CH3)3 → Al(CH3)2 + CH3", "log10 of a ceiling on the calculated channels' forward rate per second at 200, 300 and 400 °C": {"ωB97M-V": [-21.6, -14.8, -9.9], "PBE0-D3(BJ)": [-18.9, -12.6, -8.1], "r²SCAN-D4": [-17.6, -11.4, -7.1], "ωB97M(2)": [-21.1, -14.3, -9.6], "CCSD(T)": [-20.3, -13.7, -9.0]}}, "H2": {"fastest_at_400_°C": "H2 → 2 H", "log10 of a ceiling on the calculated channels' forward rate per second at 200, 300 and 400 °C": {"ωB97M-V": [-39.8, -31.6, -25.8], "PBE0-D3(BJ)": [-38.0, -30.1, -24.5], "r²SCAN-D4": [-39.4, -31.3, -25.6], "ωB97M(2)": [-39.8, -31.6, -25.8], "CCSD(T)": [-40.2, -31.9, -26.1]}}}}, "simulated_growth": {"about": "Simulated every 25 °C. Growth is the metal's atoms a nm² in the last cycle, and counts from 0.15. It's unlimited, as in chemical vapour deposition, if it's over 30 or if a dose of the precursor by itself still deposits over a quarter as much after 200 to 1,900 s of it, on the shared steps, which lack any traps or routes that this cycle's add. That deposit may then still be changing, by tenfold or more. What one reactant deposits otherwise is named at about that share, and etching is a net loss of the metal. Such rates assume an endless supply of gas. Self-limited growth needn't be saturated, since the cycle may clear the residues that stop a reactant by itself. A window is where growth is self-limited, the metal's share of the deposit is within 9 at.% of the film's, the precursor doesn't go on depositing with its residues, and no foreign solid is named. One is named only if it's favoured at the end of every dose (in unlimited growth, of the precursor's), among the elements and the incomplete set of compounds, nearly all binary, that were calculated. The face also has to hold over one atom a nm² of each of its foreign elements, even if only in whole ligands, so a solid may be favoured within a window too. Of several, the one that gains most for each of its atoms is named, though another may be more stable. Where the cycles swing, and no solid passes that test in all of them, one that passes it in over half of them is named. All four functionals put every checked deposition from a halide, a carbonyl or RuO4 too far uphill, by about half of its enthalpy's mean size, so a lack of growth, or etching, may be false even where they agree.", "doubt": "Any metal from the precursor by itself grows at this compound face's rates, though it would soon cover the face, so such growth may be false. As the precursor lands, a ligand already lets go of much of its hold on the metal, so its binding includes that, and its first barriers aren't those of the whole molecule. Whether a search finds such a form is partly chance, and can make similar precursors' binding differ by over 2 eV. The precursor's carbon has no sink in the model's main runs, so any that stays shuts the face, and limits the growth by assumption. A lack of deposition by the precursor alone, or a window's upper end, is therefore no sign that it's stable. In the other limit, if its carbon can also become graphite with no barrier, which may be too easy, the precursor alone first goes on depositing at 50 °C in rev-vdW-DF2. Only bare C atoms and chains become graphite, so any other fragments can jam the face, and delay that by over 100 K. At 200 °C in r²SCAN+rVV10 the cycles don't settle, but swing, and their mean is given. Such swings need the model's uniform layer, and may not be real. Near or below the simulated amounts of O*, DFT's layers rebuild the face or react, so their saturation is unsure, and a real face may go on reacting.", "rev-vdW-DF2": {"outcomes": {"50 °C": "unlimited growth, off the film's composition", "75 to 100 °C": "unlimited growth, off the film's composition, with solid C favoured", "125 to 200 °C": "no growth of NiAl, with solid C favoured", "225 to 275 °C": "unlimited growth, off the film's composition, with solid C favoured", "300 to 450 °C": "unlimited growth, off the film's composition", "475 to 550 °C": "unlimited growth, off the film's composition, with solid C favoured", "575 °C": "unlimited growth, off the film's composition", "600 to 650 °C": "unlimited growth; a dose converts or removes nearly all of the main solid within reach, so the amounts may depend on that assumed depth"}, "°C": [100, 150, 200, 250, 300, 350, 400], "Ni in a cycle": [19, 0, 0.099, 21000, 92000, 130000, 120000], "Al in a cycle": [0, 0.0094, 0.063, 2.5, 7.6, 34, 150], "Ni from the precursor alone, with no sink for its carbon": [210, 240, 2000, 12000, 70000, 100000, 18000], "Ni from the precursor alone, if its residues can form solids, and its carbon graphite, with no barrier": [210, 240, 2000, 12000, 70000, 100000, 18000], "atoms from Al(CH3)3 alone, in one dose after a long exposure of the clean face": [0, 0, 0, 0.019, 0.013, 0.36, 3.6], "still_changing_in_the_last_cycle": "75 to 100, 175 and 250 to 300 °C", "earlier_cycles_that_did_grow_where_the_last_doesn't,_if_ten_or_more": {"125 °C": 47, "150 °C": 18, "200 °C": 15}, "C left in broken ligands by its first dose": [0.1, 6.2, 9.6, 8.3, 7.2, 3.3, 0.29]}, "r²SCAN+rVV10": {"outcomes": {"50 °C": "no growth of NiAl", "75 °C": "unlimited growth, off the film's composition", "100 to 125 °C": "unlimited growth, off the film's composition, with solid C favoured", "150 °C": "unlimited growth, with solid C favoured", "175 °C": "no growth of NiAl, with solid C favoured", "200 °C": "unlimited growth, with solid C favoured", "225 to 325 °C": "unlimited growth, off the film's composition, with solid C favoured", "350 to 450 °C": "unlimited growth, off the film's composition", "475 °C": "unlimited growth, off the film's composition, with solid Al2O3 favoured; a dose converts or removes nearly all of the main solid within reach, so the amounts may depend on that assumed depth", "500 to 550 °C": "unlimited growth, with solid Al2O3 favoured; a dose converts or removes nearly all of the main solid within reach, so the amounts may depend on that assumed depth", "575 to 600 °C": "unlimited growth, off the film's composition, with solid Al2O3 favoured; a dose converts or removes nearly all of the main solid within reach, so the amounts may depend on that assumed depth", "625 to 650 °C": "unlimited growth, off the film's composition, with solid Al2O3 favoured; a dose converts or removes nearly all of the main solid within reach, so the amounts may depend on that assumed depth; the co-reactant by itself, from the clean face, goes on depositing its own metal"}, "°C": [100, 150, 200, 250, 300, 350, 400], "Ni in a cycle": [0.64, 0.29, 11, 4100, 43000, 99000, 120000], "Al in a cycle": [0.017, 0.31, 11, 67, 430, 1700, 4200], "Ni from the precursor alone, with no sink for its carbon": [13, 28, 190, 4500, 50000, 31000, 9600], "Ni from the precursor alone, if its residues can form solids, and its carbon graphite, with no barrier": [13, 28, 190, 4500, 50000, 31000, 9600], "atoms from Al(CH3)3 alone, in one dose after a long exposure of the clean face": [0, 0, 0.013, 0.024, 0.73, 6.6, 55], "still_changing_in_the_last_cycle": "50, 125 to 150 and 275 to 350 °C", "earlier_cycles_that_did_grow_where_the_last_doesn't,_if_ten_or_more": {"50 °C": 10, "175 °C": 30}, "where_the_layer_swings_from_cycle_to_cycle_so_that_the_last_ones'_mean_is_given": "200 °C", "C left in broken ligands by its first dose": [0.046, 3.1, 9.4, 8.6, 7.8, 4.7, 0.021], "at_50_°C_where_the_cycles_give_no_growth": {"left_on_each_nm2": {"Ni*": 12, "CH3*": 9.1, "H*": 7.1, "Al(CH3)3*": 2.8}, "most_limiting_step": "CH3* + H* → CH4*, in the dose and purge of Al(CH3)3. Its barrier on the bare face is 1.69 eV. Made ten times faster both ways, it raises the growth a few cycles later from 0.066 to 0.19, the most of 10 tried that pile up no residue. Over the last 20 of 200 more cycles the mean growth is 0.19 with that haste, and 0.066 without."}}, "optB88-vdW": {"outcomes": {"50 °C": "no growth of NiAl", "75 °C": "no growth of NiAl, with solid C favoured", "100 to 125 °C": "unlimited growth, off the film's composition, with solid C favoured", "150 to 200 °C": "no growth of NiAl, with solid C favoured", "225 °C": "unlimited growth, with solid C favoured", "250 to 275 °C": "unlimited growth, off the film's composition, with solid C favoured", "300 to 350 °C": "unlimited growth, off the film's composition, with solid Al2O3 favoured", "375 to 475 °C": "unlimited growth, off the film's composition", "500 to 575 °C": "unlimited growth, off the film's composition, with solid C favoured", "600 °C": "unlimited growth, off the film's composition, with solid C favoured; a dose converts or removes nearly all of the main solid within reach, so the amounts may depend on that assumed depth", "625 °C": "unlimited growth, with solid C favoured; a dose converts or removes nearly all of the main solid within reach, so the amounts may depend on that assumed depth", "650 °C": "unlimited growth; a dose converts or removes nearly all of the main solid within reach, so the amounts may depend on that assumed depth"}, "°C": [100, 150, 200, 250, 300, 350, 400], "Ni in a cycle": [19, 0, 0.032, 6000, 30000, 81000, 120000], "Al in a cycle": [0, 0.011, 0.037, 2.6, 6.4, 23, 95], "Ni from the precursor alone, with no sink for its carbon": [23, 82, 900, 6600, 30000, 31000, 8000], "Ni from the precursor alone, if its residues can form solids, and its carbon graphite, with no barrier": [23, 82, 900, 6500, 30000, 31000, 8000], "atoms from Al(CH3)3 alone, in one dose after a long exposure of the clean face": [0, 0, 0, 0.0084, 0.018, 0.29, 2.7], "still_changing_in_the_last_cycle": "100 to 125, 175 to 200 and 275 to 300 °C", "earlier_cycles_that_did_grow_where_the_last_doesn't,_if_ten_or_more": {"150 °C": 44, "175 °C": 13, "200 °C": 17}, "C left in broken ligands by its first dose": [2.1, 11, 9.6, 9.1, 3.8, 0.44, 0.46], "at_75_°C_where_the_cycles_give_no_growth": {"left_on_each_nm2": {"Ni*": 12, "CH3*": 8.7, "H*": 5.9, "Al(CH3)3*": 0.37}, "most_limiting_step": "CH3* + H* → CH4*, in the dose and purge of Ni(dmap)2. Its barrier on the bare face is 1.69 eV. Made ten times faster both ways, it raises the growth a few cycles later from 0.081 to 5.5, the most of 8 tried that pile up no residue. Over the last 20 of 200 more cycles the mean growth is 5.2 with that haste, and 0.078 without."}}, "RPBE": {"outcomes": {"50 to 75 °C": "no growth of NiAl", "100 °C": "unlimited growth, off the film's composition, with solid C favoured", "125 °C": "no growth of NiAl, with solid C favoured", "150 °C": "unlimited growth, off the film's composition, with solid C favoured", "175 to 200 °C": "no growth of NiAl, with solid C favoured", "225 °C": "unlimited growth, with solid C favoured", "250 °C": "unlimited growth, off the film's composition, with solid C favoured", "275 to 400 °C": "unlimited growth, off the film's composition, with solid C favoured; the precursor by itself deposits more if its residues can form Ni3C (which is unstable to its elements at 300 °C, and so stands for an impure film)", "425 to 650 °C": "unlimited growth, off the film's composition"}, "°C": [100, 150, 200, 250, 300, 350, 400], "Ni in a cycle": [0.16, 0.25, 0.061, 9.0, 270, 5200, 43000], "Al in a cycle": [0, 0.15, 0.061, 4.3, 23, 140, 380], "Ni from the precursor alone, with no sink for its carbon": [0.05, 1.0, 9.2, 140, 1900, 3100, 3500], "the same if its residues can form solids": [0.05, 1.0, 9.4, 170, 2500, 17000, 16000], "Ni from the precursor alone, if its residues can form solids, and its carbon graphite, with no barrier": [0.05, 1.0, 8.7, 120, 1500, 8100, 15000], "atoms from Al(CH3)3 alone, in one dose after a long exposure of the clean face": [0.0064, 0, 0.0058, 0.0085, 0.26, 1.2, 6.4], "still_changing_in_the_last_cycle": "100 to 175 and 375 °C", "earlier_cycles_that_did_grow_where_the_last_doesn't,_if_ten_or_more": {"125 °C": 74, "175 °C": 68, "200 °C": 34}, "C left in broken ligands by its first dose": [0.067, 5.0, 5.0, 4.1, 3.4, 3.0, 1.6], "at_75_°C_where_the_cycles_give_no_growth": {"left_on_each_nm2": {"Ni*": 12, "CH3*": 6.6, "H*": 3.6, "CH2*": 0.59}, "most_limiting_step": "CH3* → CH3(g), in the dose and purge of Ni(dmap)2. Its barrier on the bare face is 2.31 eV. Made ten times faster both ways, it raises the growth a few cycles later from 0.049 to 0.21, the most of 11 tried that pile up no residue. Over the last 20 of 200 more cycles the mean growth is 0.2 with that haste, and 0.044 without."}}, "rev-vdW-DF2, if every adsorbate crowds every other": {"50 to 75 °C": "no growth of NiAl", "100 °C": "unlimited growth, off the film's composition, with solid Al2O3 favoured", "125 to 350 °C": "unlimited growth, off the film's composition, with solid C favoured", "375 to 650 °C": "unlimited growth, off the film's composition"}}, "one_simulated_cycle": {"about": "Cycle 100 of rev-vdW-DF2's simulation at 50 °C, on each nm². Only the largest amounts are given.", "doses": [{"dose": "Ni(dmap)2", "gases_given_off_less_taken_up": {"Ni(dmap)2(g)": -0.23, "CH4(g)": 0.21, "Al(CH3)3(g)": 0.19, "H2(g)": 0.1}, "left_after_its_purge": {"Ni*": 12, "CH3*": 9.0, "H*": 5.7, "Al(CH3)3*": 1.4, "Al(dmap)(CH3)2*": 0.47, "CH2*": 0.083}, "change_in_solids": {"Ni(s)": 0.23}}, {"dose": "Al(CH3)3", "gases_given_off_less_taken_up": {"Al(CH3)3(g)": -0.81, "Al(dmap)(CH3)2(g)": 0.47, "CH4(g)": 0.17, "[Al(CH3)3]2(g)": -0.15, "H2(g)": 0.095}, "left_after_its_purge": {"Ni*": 12, "CH3*": 8.9, "H*": 5.3, "Al(CH3)3*": 2.4, "AlH(CH3)2*": 0.1, "CH2*": 0.083}, "change_in_solids": {}}, {"dose": "H2", "gases_given_off_less_taken_up": {"Al(CH3)3(g)": 0.46, "H2(g)": -0.43, "CH4(g)": 0.086}, "left_after_its_purge": {"Ni*": 12, "CH3*": 8.9, "H*": 5.9, "Al(CH3)3*": 1.8, "AlH(CH3)2*": 0.21, "CH2*": 0.084}, "change_in_solids": {}}]}, "simulated_window_up_to_400_°C": {"rev-vdW-DF2": "none", "r²SCAN+rVV10": "none", "optB88-vdW": "none", "RPBE": "none", "agreement": "No functional has one.", "rev-vdW-DF2, if every adsorbate crowds every other": "none", "rev-vdW-DF2, if the steps whose tops weren't found have no barrier": "none"}}